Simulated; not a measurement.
{"formula": "Ga7BN8", "space_group": "Cm", "property": "Seebeck coefficient against doping and temperature", "of": {"carriers": "electrons"}, "method": {"name": "Boltzmann equation at a constant relaxation time, on HSE06's bands with spin–orbit coupling, as our own script fitted them to its levels and r²SCAN's", "program": "The DFT code and BoltzTraP2 26.3.1"}, "notes": ["BoltzTraP2 interpolated the bands from 208 k-points that symmetry leaves distinct, and misses further points near the edges by about 1 meV.", "Each mass is that of one parabolic band with as many electrons and the same conductivity or Seebeck coefficient.", "The values without an axis are for grains of all orientations side by side. In so low a symmetry the axes are the conductivity's principal ones, which are found anew at each doping and temperature.", "While one sign of carrier conducts, the coefficient depends on how the relaxation time changes with energy, and not on its length. The second set of values has scattering in proportion to the density of states, which in doped crystals missed measurements by more, nearly always falling short, and sometimes had the wrong sign.", "The highest power factor is sought among the dopings of 10¹⁷ to 10²¹ per cm³ that give the coefficient the carriers' own sign, and leave the Fermi level within 0.5 eV of the gap.", "Doping only moves the Fermi level in the static crystal's bands, which is crude at 10²¹ per cm³. Phonon drag and polarons are left out, and whether the crystal can be so doped or so heated isn't calculated.", "The remaining notes are on the crystal's structure and ground state.", "The gap in r²SCAN is typically 20 to 30% too narrow, by our tests."], "caution": "Some of these results are doubtful; see the notes after them.", "structure": {"cell": {"a": 10.127, "b": 6.215, "c": 7.377, "beta": 133.1}, "sites": [["Ga", "2a", 0, 0, 0], ["Ga", "2a", 0.0972, 0, 0.6761], ["Ga", "2a", 0.5184, 0, 0.0025], ["Ga", "4b", 0.2661, 0.2506, 0.5136], ["Ga", "4b", 0.3446, 0.2446, 0.1737], ["B", "2a", 0.5934, 0, 0.6744], ["N", "2a", 0.3287, 0, 0.0038], ["N", "2a", 0.4301, 0, 0.6711], ["N", "2a", 0.792, 0, 0.9683], ["N", "2a", 0.9101, 0, 0.6752], ["N", "4b", 0.0777, 0.2775, 0.5267], ["N", "4b", 0.1548, 0.2452, 0.1754]], "relaxed_in": "r²SCAN", "starting_structure": "an ordered model of a disordered alloy, made by putting other elements into a structure from the Materials Project or the Crystallography Open Database and relaxing it with the learned potential PET-OMat"}, "values": {"net_doping_per_cm3": [1e+18, 1e+19, 1e+20, 1e+21], "seebeck_coefficient_microvolt_per_K": {"300 K": [-315, -138, -37, null], "600 K": [-406, -216, -72, null], "900 K": [-460, -267, -104, null]}, "seebeck_coefficient_with_scattering_by_density_of_states_microvolt_per_K": {"300 K": [-266, -99, -18, null], "600 K": [-354, -167, -38, null], "900 K": [-405, -213, -59, null]}, "seebeck_coefficient_by_axis_microvolt_per_K": {"best conducting": {"300 K": [-316, -138, -37, null], "600 K": [-406, -216, -73, null], "900 K": [-461, -267, -105, null]}, "second": {"300 K": [-315, -138, -37, null], "600 K": [-406, -216, -72, null], "900 K": [-460, -267, -104, null]}, "third": {"300 K": [-315, -137, -36, null], "600 K": [-405, -215, -71, null], "900 K": [-460, -266, -103, null]}}, "conductivity_over_relaxation_time_1e18_per_ohm_m_s": {"300 K": [0.11, 1.1, 9.2, null], "600 K": [0.1, 1.0, 9.0, null], "900 K": [0.099, 0.98, 8.7, null]}, "conductivity_over_relaxation_time_by_axis_1e18_per_ohm_m_s": {"best conducting": {"300 K": [0.11, 1.1, 9.5, null], "600 K": [0.11, 1.1, 9.3, null], "900 K": [0.1, 1.0, 9.1, null]}, "second": {"300 K": [0.11, 1.1, 9.2, null], "600 K": [0.1, 1.0, 9.0, null], "900 K": [0.099, 0.97, 8.7, null]}, "third": {"300 K": [0.11, 1.0, 8.9, null], "600 K": [0.1, 1.0, 8.7, null], "900 K": [0.096, 0.95, 8.4, null]}}, "fermi_level_above_the_conduction_band_bottom_eV": {"300 K": [-0.03, 0.06, 0.29, null], "600 K": [-0.11, 0.02, 0.27, null], "900 K": [-0.22, -0.03, 0.26, null]}, "conductivity_mass_in_electron_masses": {"300 K": [0.26, 0.26, 0.31, null], "600 K": [0.27, 0.27, 0.31, null], "900 K": [0.28, 0.29, 0.32, null]}, "seebeck_mass_in_electron_masses": {"300 K": [0.25, 0.25, 0.27, null], "600 K": [0.25, 0.25, 0.27, null], "900 K": [0.26, 0.26, 0.27, null]}, "highest_power_factor_over_relaxation_time_1e10_W_per_m_K2_s": {"300 K": 2.0, "600 K": 5.5, "900 K": 9.8}, "doping_at_that_power_factor_per_cm3": {"300 K": 1e+19, "600 K": 3e+19, "900 K": 6e+19}, "seebeck_coefficient_at_that_power_factor_microvolt_per_K": {"300 K": -130, "600 K": -136, "900 K": -138}, "gap_of_these_bands_eV": 3.4}, "ground_state": {"method": "r²SCAN", "program": "dft", "energy_above_hull_meV_per_atom": 136, "magnetic_order": "none"}, "notes_on_the_results": {"notes": ["The bands are r²SCAN's, corrected by a fit to HSE06's own levels at 40 k-points. Near the edges the fit misses a point that is left out of it by about 2 meV, on average.", "The bands have a gap of 3.40 eV, against a gap of 2.54 eV in r²SCAN with spin–orbit coupling.", "Within 0.3 eV of their bottom, the conduction bands have minima at Γ (one valley).", "A null Seebeck coefficient at one doping is where the Fermi level would lie over 0.5 eV beyond the gap, which wasn't calculated."], "on_the_method": {"known_error": "In our only tests with gaps over 1 eV in r²SCAN, on three oxides and TiCoSb, whose gaps reach 2.2 eV, it fell short of all 14 measured coefficients, typically by a third."}}, "run_times": {"this_property": ["r²SCAN+SOC single point with band energies, 4 runs (16 atoms, 63 k-points): from 14 s (bands at 10 k-points) to 40 s (bands at 108 k-points) on 16 vCPUs (AMD EPYC), summing to 2.0 min.", "Gaussian-process model of a hybrid's correction to the bands, 3 runs: 2 s each on 4 vCPUs (AMD EPYC), summing to 6 s.", "HSE06+SOC single point with band energies, 2 runs (16 atoms, 3×3×3 k-mesh, light settings): 2.8 min (bands at 12 k-points) and 3.9 min (bands at 18 k-points) on 16 vCPUs (AMD EPYC).", "BoltzTraP2, band interpolation and Boltzmann transport (16 atoms, 14 bands, 208 irreducible k-points): 10 s on 4 vCPUs (AMD EPYC).", "BoltzTraP2, band interpolation and search for valleys (16 atoms, 14 bands, 208 irreducible k-points): 5 s on 4 vCPUs (AMD EPYC).", "Together these used 2.3 vCPU-hours."]}}